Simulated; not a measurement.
{"formula": "Pr5Mg41", "space_group": "I4/m", "property": "Bader charges", "method": {"name": "r²SCAN, with Bader's analysis of the density", "program": "our DFT code", "known_error": "In our tests on ten compounds of lanthanides with 4f in the core, our DFT code's charge on the lanthanide was 0.03 to 0.08 e higher than VASP's, and no other element's differed by more."}, "notes": ["Sites are numbered by element in the order of the structure's list, and are given only where an element's atoms differ by 0.05 e or more.", "A Bader charge is not an oxidation state: in a salt it's usually smaller, and in an alloy it also counts how the atoms share the space.", "Our own script averages the atoms' charges, and gives any maximum of the density on a bond between two like atoms of a non-metal or metalloid to those atoms.", "Electrons between the atoms, as in an electride, count as an atom's unless the density has a maximum there.", "The remaining notes are on the crystal's structure and ground state.", "Pr is calculated as trivalent, with its 4f electrons held in the core, so their moment and levels are left out. Its PAW file is pslibrary's, regenerated with an added f projector that was set by agreement with VASP."], "values": {"mean_charges_e": {"Pr": 1.0, "Mg": -0.05}, "charges_of_unlike_sites_e": {"Pr1": 1.17, "Pr2": 0.96, "Mg1": -0.13, "Mg2": -1.19, "Mg3": -0.06, "Mg4": 0.66, "Mg5": -0.45, "Mg6": -0.21, "Mg7": 0.57, "Mg8": -0.07}, "mean_basin_volumes_Å3": {"Pr": 29.2, "Mg": 23.1}, "electrons_outside_the_atoms_per_formula_unit": 2.94}, "structure": {"cell": {"a": 14.704, "c": 10.375}, "sites": [["Pr", "2a", 0, 0, 0], ["Pr", "8h", 0.2365, 0.4291, 0], ["Mg", "2b", 0, 0, 0.5], ["Mg", "8f", 0.25, 0.25, 0.25], ["Mg", "8h", 0.0111, 0.5969, 0], ["Mg", "8h", 0.1218, 0.2209, 0], ["Mg", "8h", 0.2161, 0.6601, 0], ["Mg", "16i", 0.0613, 0.7724, 0.1464], ["Mg", "16i", 0.0764, 0.1358, 0.3082], ["Mg", "16i", 0.0765, 0.3672, 0.2573]], "relaxed_in": "r²SCAN", "starting_structure": "a calculated one from the Materials Project"}, "ground_state": {"method": "r²SCAN", "program": "our DFT code", "energy_above_hull_meV_per_atom": 0, "magnetic_order_without_4f_moments": "none"}, "notes_on_the_results": {"notes": ["The density has maxima away from the nuclei, whose 2.94 electrons per formula unit belong to no atom.", "The basins leave out 3% of the cell, where the density is under 0.001 electrons per bohr³ or belongs to no atom."]}, "run_times": {"this_property": ["Our DFT code, r²SCAN single point with Bader charges (46 atoms, 96 k-points): 1.9 min on 16 vCPUs (Intel Xeon)."]}}